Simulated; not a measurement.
{"formula": "Sc2MgAu4Sn", "space_group": "R-3m", "property": "optical response and colour of a metal", "method": {"name": "r²SCAN", "program": "dft", "known_error": "In our tests on 21 metals, its reflectance near 633 nm missed the measured one by 4 percentage points in the median, but by 19 to 28 in copper, TiN and AuAl₂, and in an earlier test by 38 in VN."}, "notes": ["The spectrum is that of independent particles, without local fields or spin–orbit coupling. The free electrons' damping isn't calculated, but taken as 0.1 eV. The transitions between bands are smeared by 0.1 eV, and their lifetimes, which would smooth peaks and dips, are left out.", "A reflectance is a flat surface's at normal incidence, and the colour is that of its mirror reflection in daylight. They and ε are means over polarisations. The film is free-standing and has that mean ε, and the sunlight is AM1.5G. The sphere is far smaller than the wavelength, and a value for a range is a mean over photon energy.", "r²SCAN puts the filled d bands of Au too high, so any transitions from them begin too low, in a true metal by some tenths of an eV.", "The lowest plasmon is taken as the first energy at which ε₁ rises through zero with an ε₂ under 2, or under 5 if that zero is sharp. The strongest peak of energy loss can lie far higher. Over 8 eV ε₁ often grazes zero, so the plasmon can be many eV wide, and another zero could have counted. Its energy hasn't been tested against measurement."], "values": {"unscreened_plasma_energy_of_free_electrons_eV": 4.26, "polarisation_of_plasmon_and_onset": "none, as they are those of the mean ε", "lowest_plasmon_eV": 11.84, "interband_onset_eV": null, "reflectance_percent": {"450 nm": 52, "550 nm": 56, "633 nm": 62, "650 nm": 63}, "permittivity_at_633_nm": {"ε1": -7.9, "ε2": 18}, "interband_ε2": {"0.5 eV": 77, "0.75 eV": 56, "1 eV": 44, "1.25 eV": 31, "1.5 eV": 26, "2 eV": 17, "3 eV": 12, "5 eV": 7.3}, "plasmonic_quality_−ε1/ε2_at_633_nm": 0.44, "colour_CIELAB": {"L*": 80, "a*": 3, "b*": 5, "C*": 6}, "sunlight_absorbed_by_an_opaque_piece_percent": 37, "daylight_through_a_10_nm_film_percent": 28, "width_of_hyperbolic_range_eV": 0.0, "absorption_of_a_small_sphere_in_water_um2_per_um3": {"400 to 700 nm": 19, "700 to 1350 nm": 4.5}, "mean_interband_ε2_from_800_to_2500_nm": 44}, "structure": {"cell": {"a": 4.727, "c": 23.521}, "sites": [["Sc", "6c", 0, 0, 0.2471], ["Mg", "3a", 0, 0, 0], ["Au", "6c", 0, 0, 0.1172], ["Au", "6c", 0, 0, 0.3669], ["Sn", "3b", 0, 0, 0.5]], "relaxed_in": "r²SCAN", "starting_structure": "a calculated one from the Alexandria database"}, "ground_state": {"method": "r²SCAN", "program": "dft", "energy_above_hull_meV_per_atom": 88, "magnetic_order": "none"}, "notes_on_the_results": {"notes": ["The free electrons' plasma energy is 4.26 eV (4.2 across c and 4.3 along c). With the transitions between bands, the lowest plasmon lies at 11.84 eV, where the mean ε₁ rises through zero and ε₂, with the free electrons' part, is 1.2.", "The mean ε₂ of the transitions between bands is already over 1 at 0.3 eV, the lowest energy that is looked at, so no onset is given. A clear window, in which it stays under 1 just above the plasmon, is looked for only where the plasmon lies under 5 eV.", "The absorption of a small sphere of it in water has no strong, clear peak between 0.5 and 5 eV, but rises to 65 μm² per μm³ by 5 eV. The sphere's plasmon needs ε₁ near −3.5 and a small ε₂."]}, "run_times": {"this_property": ["r²SCAN single point with independent-particle optics (8 atoms, 500 k-points, 117 bands, k·p interpolation between the k-points): 78 s on 4 vCPUs (AMD EPYC)."]}}